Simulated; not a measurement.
{"formula": "CaCu6In6", "space_group": "Immm", "property": "plasma frequency and Fermi velocity", "method": {"name": "r²SCAN", "program": "The DFT code and BoltzTraP2 26.3.1", "known_error": "In our tests on 28 metals, its plasma frequencies missed the measured ones by 13% in the median and were mostly too high, most of all in the magnets Fe and FeSn, at 1.7 and 2.6 times the measured."}, "notes": ["BoltzTraP2 interpolated the bands from 2699 irreducible k-points. The sums over the Fermi surface are at 300 K, without spin–orbit coupling. The plasma frequency is Drude's, unscreened. All electrons are taken to have one mean free path λ, which isn't calculated. Correlations that make electrons heavier are left out."], "values": {"plasma_frequency_eV": 5.38, "rms_fermi_velocity_1e5_m_per_s": 8.09, "resistivity_times_mean_free_path_1e-16_ohm_m2": 14.5, "lowest_plasma_frequency_eV": 4.93, "highest_plasma_frequency_eV": 6.15, "resistivity_times_mean_free_path_along_best_axis_1e-16_ohm_m2": 11.8, "resistivity_times_mean_free_path_along_worst_axis_1e-16_ohm_m2": 16.6}, "structure": {"cell": {"a": 5.391, "b": 9.16, "c": 9.232}, "sites": [["Ca", "2a", 0, 0, 0], ["Cu", "4h", 0, 0.2619, 0.5], ["Cu", "8k", 0.25, 0.25, 0.25], ["In", "4g", 0, 0.3372, 0], ["In", "4i", 0, 0, 0.3419], ["In", "4j", 0.5, 0, 0.1824]], "relaxed_in": "r²SCAN", "starting_structure": "a calculated one from the Materials Project"}, "ground_state": {"method": "r²SCAN", "program": "dft", "energy_above_hull_meV_per_atom": 15, "magnetic_order": "none"}, "notes_on_the_results": {"notes": ["The plasma frequency is 6.15 eV along a, 4.97 along b and 4.93 along c, with a root mean square of 5.38. On their own k-mesh, these sums have 0.30 states per eV and atom at the Fermi level.", "The resistivity times λ is 11.8 × 10⁻¹⁶ Ω m² along a, 16.3 along c and 16.6 along b, with a harmonic mean of 14.5."]}, "run_times": {"this_property": ["r²SCAN single point with band energies, 12 runs (13 atoms, 180 k-points): from 11 s (bands at 59 k-points) to 42 s (bands at 610 k-points) on 16 vCPUs (AMD EPYC), summing to 6.6 min.", "BoltzTraP2, band interpolation and Boltzmann transport, 5 runs (13 atoms, 6 bands): from 8 s (59 irreducible k-points) to 49 s (2,699 irreducible k-points) on 4 vCPUs (Intel Xeon), summing to 85 s.", "Together these used 1.9 vCPU-hours."]}}